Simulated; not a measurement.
{"formula": "GaSe2", "space_group": "P1", "property": "point defect", "of": {"defect": "Se vacancy", "site": ["Se", "1a", 0.4973, 0.8919, 0.2387]}, "method": {"name": "HSE06 supercell at one k-point, with the atoms held where r²SCAN+rVV10 left them after a search in PBEsol, and corrected for its size", "program": "VASP 6.6.1, with our DFT code for the band gap and the permittivities, and pydefect 0.10.1 for the correction", "known_error": "Seven anion vacancies' levels were 0.5 eV from measured ones on average."}, "notes": ["Charges from +2 to −2 were calculated, in a supercell of 48 atoms whose images lie 10.6 Å apart. There, at one mean-value k-point, away from Γ, VASP relaxed 16 defect structures with PBEsol, and then, with r²SCAN+rVV10, the best at each charge that the defect held. A relaxation stops, often at its first step in the second functional, once it is predicted to gain under 4 meV more in the first or 8 meV in the second, and that gain is counted. One that runs out of steps may have up to 50 meV left. The size correction (after Kumagai and Oba) uses a static permittivity of 8.3 to 17.6 by axis. Of three sites it is on the one that is lowest at a charge of 0, by 0.09 and 1.57 eV in PBEsol. Its other charges were started only there, and on another site its levels may differ. Of the four sites that Se has, only three were calculated."], "caution": "Some of these results are doubtful; see the notes after them.", "values": {"host_band_gap_eV": 1.6, "stable_charges": [0, -1], "transition_levels": [{"charges": "0/-1", "above_valence_band_eV": 1.18, "below_conduction_band_eV": 0.42}]}, "structure": {"cell": {"a": 3.849, "b": 6.041, "c": 6.901, "alpha": 69.54, "beta": 87.06, "gamma": 81.91}, "sites": [["Ga", "1a", 0, 0, 0], ["Ga", "1a", 0.324, 0.582, 0.739], ["Se", "1a", 0.1234, 0.9949, 0.6667], ["Se", "1a", 0.4014, 0.4863, 0.4292], ["Se", "1a", 0.4973, 0.8919, 0.2387], ["Se", "1a", 0.8427, 0.4184, 0.9709]], "relaxed_in": "r²SCAN+rVV10", "starting_structure": "a calculated one from the Alexandria database"}, "ground_state": {"method": "r²SCAN+rVV10", "program": "our DFT code", "energy_above_hull_meV_per_atom": 82, "magnetic_order": "none"}, "notes_on_the_results": {"notes": ["From another starting structure this defect rearranged the whole cell, so a lower form exists, its energies are upper limits, and its levels may be wrong.", "VASP then ran HSE06 on three of the defect's structures and on the perfect cell, with the atoms held. Those are the states that were stable in r²SCAN or might become so, and the hybrid hasn't tested any other charge. The valence-band top is the perfect cell's highest level, moved by r²SCAN's step from its k-point to the true top, and the gap of 1.6 eV is HSE06's by our DFT code.", "As the Fermi level rises through the gap, the defect's charge goes from 0 to −1. (0/−1) lies 1.18 eV above the valence-band top and 0.42 eV below the conduction-band bottom. No positive state was found to be stable in the gap.", "Counting from the valence-band top, the study from r²SCAN+rVV10's energies, in the same gap, has (0/−1) at 1.02 eV; (−1/−2) at 1.54 eV.", "At a charge of 0, one Se atom nearby moves 1.7 Å, to lie between two empty sites, and then has 3 Ga at 2.44 to 2.62 Å. At a charge of −1, with one unpaired electron and 44% of the atoms' spin on one Ga, one Se atom nearby moves 2.0 Å, into the empty site (so that the vacancy is then on that atom's site), and then has 2 Ga at 2.38 to 2.42 Å.", "At a charge of −1 the vacancy has moved from the site that is named to a neighbouring one, which may be of another kind. Only the nearest neighbours are listed, so longer bonds may be left out.", "The remark that a lower form exists rests on a run at a charge of +3, beyond the charges that were calculated here. So a further charge may be stable, but that doesn't show a lower form at any of these.", "The remaining notes are on the crystal's structure and ground state.", "At its size, the gap in r²SCAN+rVV10 is typically 20 to 40% too narrow, by our tests, and can be under half the real one."]}, "run_times": {"this_property": ["Our DFT code, r²SCAN single point, 2 runs (6 atoms): 13 s (72 k-points) and 30 s (280 k-points) on 4 vCPUs (AMD EPYC).", "Our DFT code, r²SCAN single point with band energies, 3 runs (6 atoms, 72 k-points): from 17 s (bands at 75 k-points) to 27 s (bands at 216 k-points) on 4 vCPUs (AMD EPYC), summing to 66 s.", "Our DFT code, HSE06 single point with band energies (6 atoms, 112 k-points, bands at 4 k-points): 2.2 min on 16 vCPUs (AMD EPYC).", "Our DFT code, r²SCAN single point with band energies (6 atoms, 144 k-points, bands at 4 k-points): 24 s on 4 vCPUs (Intel Xeon).", "Our DFT code, r²SCAN DFPT Γ-point phonons, permittivity and Born charges with their ground state (6 atoms, 160 k-points, 576-point k-mesh for the density and further k-points of its own for the field's response): 1.9 min on 16 vCPUs (AMD EPYC).", "pydefect, finite-size charge corrections, 15 runs: 2 to 3 s each on 4 vCPUs (AMD EPYC), summing to 41 s.", "Its runs, timed or not, include those on the perfect crystal, and the semilocal search for the defect's structures."]}}